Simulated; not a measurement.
{"formula": "TaON", "space_group": "C2/m", "property": "phonon spectrum", "method": {"name": "harmonic phonons by finite displacements in r²SCAN", "program": "The DFT code for the forces and phonopy 4.13 for the interpolation, with our own scripts for the force constants and sums", "known_error": "In our tests of r²SCAN on insulators without moments, the highest optical frequency at Γ, without any longitudinal shift, was typically 1.3% from the measured one (91 crystals) and the entropy at 298 K 1.2% (62), with nine in ten within about 6 and 4%, but one soft polar mode was 30% too low."}, "notes": ["The force constants are from frozen waves at 12 distinct wavevectors, on a superlattice that is at least 13 Å across.", "The LO–TO splitting is from Born charges and ε∞ found by perturbation theory with r²SCAN.", "The optical frequencies at Γ are without the shift of the longitudinal modes.", "The sums over the modes are given whether or not the crystal survives to each temperature, and leave out anharmonicity and thermal expansion.", "An instability between the calculated wavevectors could be missed, as could a weak one to a uniform strain.", "The Debye temperature is that of a Debye spectrum with the same mean frequency, and can lie far from the usual one, which rests on the sound waves.", "The dispersion's lines are in the reciprocal axes of the conventional cell, and run from Γ up to the wave that doubles the primitive cell. A point with * is interpolated, which is least sure for the lowest branches, and can make a real mode imaginary. At ζ = 0 the longitudinal modes have their shift for that direction.", "Wavevectors q are in the reciprocal axes of the conventional cell.", "The values leave out spin–orbit coupling.", "The remaining notes are on the crystal's structure and ground state.", "A real form can lie above another if it is made at high pressure or temperature. DFT can also misrank two forms, as r²SCAN puts rutile above anatase, and hcp Co above bcc.", "The gap in r²SCAN is typically 20 to 30% too narrow, by our tests."], "structure": {"cell": {"a": 13.063, "b": 3.857, "c": 6.722, "beta": 107.68}, "sites": [["Ta", "4i", 0.1023, 0, 0.2078], ["Ta", "4i", 0.1885, 0, 0.8049], ["O", "4i", 0.1403, 0, 0.5065], ["O", "4i", 0.3649, 0, 0.7892], ["N", "4i", 0.0543, 0, 0.863], ["N", "4i", 0.2586, 0, 0.1476]], "relaxed_in": "r²SCAN", "starting_structure": "a measured one from the Crystallography Open Database"}, "values": {"has_imaginary_modes": false, "highest_frequency_cm-1": 1039, "optical_frequencies_at_gamma_cm-1": [71, 91, 102, 108, 118, 161, 181, 221, 224, 228, 229, 239, 246, 253, 269, 282, 304, 310, 335, 380, 436, 487, 500, 534, 540, 545, 576, 654, 707, 735, 817, 896, 966], "highest_longitudinal_frequency_at_gamma_cm-1": 1039, "frequencies_at_zone_boundary_cm-1": {"q = (0, 0, 1/2)": [41, 42, 71, 87, 102, 105, 118, 146, 171, 186, 201, 204, 225, 225, 249, 253, 275, 281, 299, 303, 310, 339, 432, 483, 490, 531, 534, 548, 563, 611, 658, 693, 734, 922, 947, 983], "q = (1, 0, 0)": [48, 68, 74, 76, 92, 122, 140, 141, 159, 170, 207, 221, 221, 237, 239, 248, 259, 265, 303, 309, 318, 359, 381, 456, 499, 521, 529, 548, 553, 643, 654, 707, 735, 806, 1001, 1032], "q = (1, 0, 1/2)": [63, 72, 86, 89, 97, 122, 146, 150, 157, 183, 192, 206, 215, 220, 236, 254, 281, 289, 297, 314, 339, 363, 440, 442, 489, 509, 540, 551, 564, 607, 658, 710, 733, 835, 999, 1029], "q = (1/2, 1/2, 0)": [72, 86, 90, 120, 150, 158, 167, 177, 196, 198, 208, 216, 237, 242, 263, 272, 287, 305, 320, 327, 372, 374, 393, 446, 456, 478, 499, 541, 658, 661, 723, 752, 870, 881, 955, 988], "q = (1/2, 1/2, 1/2)": [85, 100, 103, 117, 151, 159, 175, 183, 187, 203, 206, 225, 235, 244, 257, 261, 276, 310, 332, 359, 377, 381, 424, 442, 464, 479, 500, 524, 659, 669, 721, 748, 841, 920, 974, 975]}, "dispersion_cm-1": {"(ζ, 0, 0)": {"ζ = 0": [0, 0, 0, 71, 91, 102, 108, 118, 161, 189, 224, 228, 229, 229, 245, 246, 257, 269, 304, 310, 324, 335, 409, 469, 487, 500, 534, 545, 576, 642, 654, 707, 735, 821, 966, 1037], "ζ = 1/2*": [31, 42, 71, 81, 89, 98, 120, 128, 163, 181, 215, 224, 231, 232, 242, 249, 254, 264, 306, 308, 317, 354, 392, 463, 499, 506, 528, 547, 566, 644, 652, 708, 736, 813, 983, 1035], "ζ = 1": [48, 68, 74, 76, 92, 122, 140, 141, 159, 170, 207, 221, 221, 237, 239, 248, 259, 265, 303, 309, 318, 359, 381, 456, 499, 521, 529, 548, 553, 643, 654, 707, 735, 806, 1001, 1032]}, "(0, ζ, 0)": {"ζ = 0": [0, 0, 0, 71, 91, 107, 108, 118, 161, 181, 221, 228, 229, 239, 246, 253, 266, 269, 282, 310, 322, 335, 380, 436, 487, 534, 540, 545, 576, 653, 707, 735, 817, 844, 896, 966], "ζ = 1/2*": [73, 82, 92, 119, 144, 163, 169, 187, 193, 196, 205, 219, 238, 245, 258, 260, 276, 314, 325, 346, 364, 375, 385, 447, 453, 480, 499, 541, 658, 660, 724, 752, 869, 881, 957, 988], "ζ = 1": [48, 68, 74, 76, 92, 122, 140, 141, 159, 170, 207, 221, 221, 237, 239, 248, 259, 265, 303, 309, 318, 359, 381, 456, 499, 521, 529, 548, 553, 643, 654, 707, 735, 806, 1001, 1032]}, "(0, 0, ζ)": {"ζ = 0": [0, 0, 0, 71, 91, 102, 108, 118, 161, 181, 222, 224, 228, 229, 246, 252, 269, 277, 304, 310, 322, 335, 431, 487, 500, 534, 536, 545, 576, 604, 654, 707, 735, 896, 966, 985], "ζ = 1/4*": [29, 30, 71, 88, 96, 103, 106, 118, 166, 184, 210, 219, 226, 231, 240, 257, 274, 275, 303, 308, 317, 337, 430, 486, 495, 533, 535, 547, 569, 608, 656, 700, 734, 906, 959, 984], "ζ = 1/2": [41, 42, 71, 87, 102, 105, 118, 146, 171, 186, 201, 204, 225, 225, 249, 253, 275, 281, 299, 303, 310, 339, 432, 483, 490, 531, 534, 548, 563, 611, 658, 693, 734, 922, 947, 983]}}, "density_of_states": {"bin_width_cm-1": 100, "percent_of_modes": [9, 19, 23, 12, 8, 8, 6, 5, 3, 6, 1]}, "mean_frequency_cm-1": 384, "mean_frequency_by_element_cm-1": {"Ta": 177, "O": 419, "N": 555}, "debye_temperature_of_the_mean_frequency_K": 736, "widest_gap_cm-1": 0, "zero_point_energy_meV_per_atom": 71.4, "vibrational_free_energy_meV_per_atom": {"50 K": 71, "100 K": 70, "200 K": 60, "298 K": 43, "600 K": -43, "1000 K": -212}, "vibrational_entropy_J_per_K_mol_atoms": {"50 K": 1.4, "100 K": 5.1, "200 K": 13.0, "298 K": 19.7, "600 K": 34.3, "1000 K": 46.3}, "isochoric_heat_capacity_J_per_K_mol_atoms": {"50 K": 3.0, "100 K": 8.1, "200 K": 14.9, "298 K": 18.5, "600 K": 22.7, "1000 K": 24.1}, "isochoric_specific_heat_at_298_K_J_per_g_K": 0.263, "mean_on_site_force_constant_N_per_m": {"Ta": 451, "O": 221, "N": 301}, "rms_displacement_along_one_axis_at_298_K_Å": {"Ta": 0.057, "O": 0.088, "N": 0.072}, "rms_displacement_along_one_axis_at_0_K_Å": {"Ta": 0.027, "O": 0.059, "N": 0.053}, "rms_displacement_by_axis_at_298_K_Å": {"Ta": {"a": 0.057, "b": 0.055, "c": 0.058}, "O": {"a": 0.1, "b": 0.085, "c": 0.078}, "N": {"a": 0.063, "b": 0.082, "c": 0.068}}}, "measured": ["Measured on TaNO (P21/c): highest zone-centre phonon 835 cm⁻¹ (powder, Raman at ambient conditions)."], "ground_state": {"method": "r²SCAN", "program": "dft", "energy_above_hull_meV_per_atom": 42, "magnetic_order": "none"}, "notes_on_the_results": {"notes": ["The zone's boundary is listed only where a wave doubles the cell. The softest mode there has 91% of its kinetic energy on Ta, and moves the atoms mostly along a.", "The spectrum has no gap wider than 6 cm⁻¹.", "The remaining notes are on the crystal's structure and ground state.", "The crystal lies 42 meV per atom above another structure of this formula, a measured one (COD 1525454) in space group P2_1/c."]}, "run_times": {"this_property": ["r²SCAN single point, 25 runs (12 atoms, 96 k-points): 12 to 18 s each on 4 vCPUs (AMD EPYC), summing to 6.9 min.", "r²SCAN single point, 153 runs: from 8 s (24 atoms, 48 k-points) to 54 s (72 atoms, 16 k-points) on 16 vCPUs, summing to 59 min.", "r²SCAN DFPT permittivity and Born charges with their ground state (12 atoms, 96 k-points, further k-points of its own for the field's response): 14 s on 16 vCPUs (AMD EPYC).", "phonopy, phonon spectrum and thermal properties from given force constants (12 atoms): 15 s on 4 vCPUs (Intel Xeon).", "phonopy, phonon density of states from given force constants (12 atoms): 7 s on 4 vCPUs (Intel Xeon).", "phonopy, phonon dispersion from given force constants (12 atoms): 2 s on 4 vCPUs (Intel Xeon).", "Together these used 16 vCPU-hours."]}}